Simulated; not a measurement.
{"series": "ZrO2 with 2 Gd on cation sites, 1 X on cation sites and 1 anion vacancy, in a cell of 32 formula units, stress-free", "what_changes": "the element X", "about": "These values are gathered from the members' own records, and the series may have further members that aren't given here. A pair of members is compared in the methods that have both. The methods disagree on it if two put it in opposite orders, each by more than any stated margin, and it's otherwise too close to tell if one is within that margin. Signs are counted likewise. A percentage is null where the mean size is within the margin. Agreement between methods doesn't show that they're right.", "quantities": [{"quantity": "the monoclinic (P2₁/c) phase's energy over the polar phase's, in meV per formula unit", "methods_and_checks": ["DFT, from structures that the learned potential PET-MAD proposed. Each semilocal functional has its own relaxations, and any other method is a single point on those of r²SCAN+rVV10. The nearest checks against measurements follow, for r²SCAN+rVV10. The tetragonal phase's energy over the monoclinic's at 0 K, against the heats of that change in hot HfO2 and ZrO2: 28% too high on 2 values (mark 30%); the change is 98% off. This missed our marks. Whether the dopants with which one lab found a high remanent polarisation (Y, La, Sr, Ba, Nd, Sm and Er) favour polar over monoclinic HfO2, at 6.25%, more than those with a low one (Al, Ga, In, Mg, Co and Ni): 42 of 42 pairs go the right way. This met our marks. The order within either group wasn't tested. Which way HfO2's phases move with more Y, Sr, Ba, Mg or Ce, against experiment: 5 of 6 go the right way. This met our marks. The wrong one is Mg's."], "members": [{"member": "Si", "r²SCAN+rVV10": -18.5, "r²SCAN": -36.0, "PBEsol": -36.7, "LDA": -21.2, "HSE06": -51.3}, {"member": "Ge", "r²SCAN+rVV10": -18.4, "r²SCAN": -35.0, "PBEsol": -37.5, "LDA": -22.0, "HSE06": -48.6}, {"member": "Ce", "r²SCAN+rVV10": -12.9, "r²SCAN": -27.3, "PBEsol": -28.9, "LDA": -15.8, "HSE06": -37.8}, {"member": "Ti", "r²SCAN+rVV10": -29.2, "r²SCAN": -44.6, "PBEsol": -46.2, "LDA": -32.9, "HSE06": -56.5}], "agreement": {"margin": 2.0, "all methods": {"on_each_member's_sign": {"agree": 4, "disagree": 0}, "on_each_pair's_order": {"agree": 5, "disagree": 0, "too_close_to_tell": 1}}, "r²SCAN against r²SCAN+rVV10": {"on_each_member's_sign": {"agree": 4, "disagree": 0}, "on_each_pair's_order": {"agree": 5, "disagree": 0, "too_close_to_tell": 1}, "mean_difference": -16.0, "mean_absolute_difference_as_percent_of_the_mean_size": 80.9, "mean_absolute_difference_in_changes_between_members_as_percent_of_their_mean_size": 21.4}, "PBEsol against r²SCAN+rVV10": {"on_each_member's_sign": {"agree": 4, "disagree": 0}, "on_each_pair's_order": {"agree": 5, "disagree": 0, "too_close_to_tell": 1}, "mean_difference": -17.6, "mean_absolute_difference_as_percent_of_the_mean_size": 89.0, "mean_absolute_difference_in_changes_between_members_as_percent_of_their_mean_size": 21.4}, "LDA against r²SCAN+rVV10": {"on_each_member's_sign": {"agree": 4, "disagree": 0}, "on_each_pair's_order": {"agree": 5, "disagree": 0, "too_close_to_tell": 1}, "mean_difference": -3.23, "mean_absolute_difference_as_percent_of_the_mean_size": 16.3, "mean_absolute_difference_in_changes_between_members_as_percent_of_their_mean_size": 7.6}, "HSE06 against r²SCAN+rVV10": {"on_each_member's_sign": {"agree": 4, "disagree": 0}, "on_each_pair's_order": {"agree": 5, "disagree": 0, "too_close_to_tell": 1}, "mean_difference": -28.8, "mean_absolute_difference_as_percent_of_the_mean_size": 145.8, "mean_absolute_difference_in_changes_between_members_as_percent_of_their_mean_size": 54.3}}}, {"quantity": "the tetragonal (P4₂/nmc) phase's energy over the polar phase's, in meV per formula unit", "methods_and_checks": ["DFT, from structures that the learned potential PET-MAD proposed. Each semilocal functional has its own relaxations, and any other method is a single point on those of r²SCAN+rVV10. The nearest checks against measurements follow, for r²SCAN+rVV10. The tetragonal phase's energy over the monoclinic's at 0 K, against the heats of that change in hot HfO2 and ZrO2: 28% too high on 2 values (mark 30%); the change is 98% off. This missed our marks. Whether the dopants with which one lab found a high remanent polarisation (Y, La, Sr, Ba, Nd, Sm and Er) favour polar over monoclinic HfO2, at 6.25%, more than those with a low one (Al, Ga, In, Mg, Co and Ni): 42 of 42 pairs go the right way. This met our marks. The order within either group wasn't tested. Which way HfO2's phases move with more Y, Sr, Ba, Mg or Ce, against experiment: 5 of 6 go the right way. This met our marks. The wrong one is Mg's."], "members": [{"member": "Si", "r²SCAN+rVV10": -35.5, "r²SCAN": -28.6, "PBEsol": -33.6, "LDA": -51.5, "HSE06": -27.2}, {"member": "Ge", "r²SCAN+rVV10": -30.8, "r²SCAN": -24.0, "PBEsol": -29.0, "LDA": -46.6, "HSE06": -22.7}, {"member": "Ce", "r²SCAN+rVV10": -4.8, "r²SCAN": 1.7, "PBEsol": -5.8, "LDA": -24.9, "HSE06": 1.4}, {"member": "Ti", "r²SCAN+rVV10": -17.3, "r²SCAN": -10.8, "PBEsol": -15.1, "LDA": -33.0, "HSE06": -9.6}], "agreement": {"margin": 2.0, "all methods": {"on_each_member's_sign": {"agree": 3, "disagree": 0, "too_close_to_tell": 1}, "on_each_pair's_order": {"agree": 6, "disagree": 0}}, "r²SCAN against r²SCAN+rVV10": {"on_each_member's_sign": {"agree": 3, "disagree": 0, "too_close_to_tell": 1}, "on_each_pair's_order": {"agree": 6, "disagree": 0}, "mean_difference": 6.67, "mean_absolute_difference_as_percent_of_the_mean_size": 30.2, "mean_absolute_difference_in_changes_between_members_as_percent_of_their_mean_size": 1.4}, "PBEsol against r²SCAN+rVV10": {"on_each_member's_sign": {"agree": 4, "disagree": 0}, "on_each_pair's_order": {"agree": 6, "disagree": 0}, "mean_difference": 1.23, "mean_absolute_difference_as_percent_of_the_mean_size": 7.8, "mean_absolute_difference_in_changes_between_members_as_percent_of_their_mean_size": 9.2}, "LDA against r²SCAN+rVV10": {"on_each_member's_sign": {"agree": 4, "disagree": 0}, "on_each_pair's_order": {"agree": 6, "disagree": 0}, "mean_difference": -16.9, "mean_absolute_difference_as_percent_of_the_mean_size": 76.5, "mean_absolute_difference_in_changes_between_members_as_percent_of_their_mean_size": 12.7}, "HSE06 against r²SCAN+rVV10": {"on_each_member's_sign": {"agree": 3, "disagree": 0, "too_close_to_tell": 1}, "on_each_pair's_order": {"agree": 6, "disagree": 0}, "mean_difference": 7.58, "mean_absolute_difference_as_percent_of_the_mean_size": 34.3, "mean_absolute_difference_in_changes_between_members_as_percent_of_their_mean_size": 6.3}}}, {"quantity": "the polar phase's gap, in eV", "methods_and_checks": ["DFT, from structures that the learned potential PET-MAD proposed. Each semilocal functional has its own relaxations, and any other method is a single point on those of r²SCAN+rVV10. The gap counts a defect's level. The nearest checks against measurements follow. The HSE06 gap, against a film of Hf0.5Zr0.5O2: 6% too high on 1 value (mark 10%). This met our marks."], "members": [{"member": "Si", "r²SCAN+rVV10": 4.12, "r²SCAN": 4.14, "PBEsol": 3.64, "LDA": 3.65, "HSE06": 5.22}, {"member": "Ge", "r²SCAN+rVV10": 4.1, "r²SCAN": 4.1, "PBEsol": 3.62, "LDA": 3.66, "HSE06": 5.21}, {"member": "Ce", "r²SCAN+rVV10": 2.06, "r²SCAN": 2.04, "PBEsol": 1.83, "LDA": 1.86, "HSE06": 3.6}, {"member": "Ti", "r²SCAN+rVV10": 3.13, "r²SCAN": 3.12, "PBEsol": 2.76, "LDA": 2.79, "HSE06": 4.39}], "agreement": {"margin": 0.03, "all methods": {"on_each_member's_sign": {"agree": 4, "disagree": 0}, "on_each_pair's_order": {"agree": 5, "disagree": 0, "too_close_to_tell": 1}}, "r²SCAN against r²SCAN+rVV10": {"on_each_member's_sign": {"agree": 4, "disagree": 0}, "on_each_pair's_order": {"agree": 5, "disagree": 0, "too_close_to_tell": 1}, "mean_difference": -0.0025, "mean_absolute_difference_as_percent_of_the_mean_size": 0.4, "mean_absolute_difference_in_changes_between_members_as_percent_of_their_mean_size": 1.8}, "PBEsol against r²SCAN+rVV10": {"on_each_member's_sign": {"agree": 4, "disagree": 0}, "on_each_pair's_order": {"agree": 5, "disagree": 0, "too_close_to_tell": 1}, "mean_difference": -0.39, "mean_absolute_difference_as_percent_of_the_mean_size": 11.6, "mean_absolute_difference_in_changes_between_members_as_percent_of_their_mean_size": 12.0}, "LDA against r²SCAN+rVV10": {"on_each_member's_sign": {"agree": 4, "disagree": 0}, "on_each_pair's_order": {"agree": 5, "disagree": 0, "too_close_to_tell": 1}, "mean_difference": -0.362, "mean_absolute_difference_as_percent_of_the_mean_size": 10.8, "mean_absolute_difference_in_changes_between_members_as_percent_of_their_mean_size": 12.7}, "HSE06 against r²SCAN+rVV10": {"on_each_member's_sign": {"agree": 4, "disagree": 0}, "on_each_pair's_order": {"agree": 5, "disagree": 0, "too_close_to_tell": 1}, "mean_difference": 1.25, "mean_absolute_difference_as_percent_of_the_mean_size": 37.4, "mean_absolute_difference_in_changes_between_members_as_percent_of_their_mean_size": 20.6}}}, {"quantity": "the barrier to uniform reversal by the tetragonal structure, in meV per formula unit", "methods_and_checks": ["DFT, from structures that the learned potential PET-MAD proposed. Each semilocal functional has its own relaxations, and any other method is a single point on those of r²SCAN+rVV10. A barrier is its top over the starting state, so it leaves out the larger climb from any lower structure on the way. Barriers have no measured values. The nearest checks against measurements follow, for r²SCAN+rVV10. The steepest slope of a uniform reversal's energy against its polarisation, on the route where it's least, against the coercive fields along c of (111) HfO2 films with Ce, Y or Zr: 7.7 times as large on 5 values (mark 50%). This missed our marks. Films switch by nuclei and moving walls."], "members": [{"member": "Si", "r²SCAN+rVV10": 37.2, "r²SCAN": 37.4, "PBEsol": 33.8, "LDA": 30.9, "HSE06": 37.0}, {"member": "Ge", "note": "Its own record lists a doubt. The free path reaches the same state as the route by the tetragonal structure over a lower top whose rows are also in step, so that band's barrier may be only an upper bound. The rest of the free path needn't be uniform, though.", "PBEsol": 28.7, "LDA": 26.0}, {"member": "Ce", "r²SCAN+rVV10": 31.7, "r²SCAN": 31.6, "PBEsol": 30.2, "LDA": 26.1, "HSE06": 29.8}, {"member": "Ti", "r²SCAN+rVV10": 19.3, "r²SCAN": 19.6, "PBEsol": 19.6, "LDA": 15.1, "HSE06": 20.4}]}, {"quantity": "the barrier to uniform reversal across the cation planes, in meV per formula unit", "methods_and_checks": ["DFT, from structures that the learned potential PET-MAD proposed. Each semilocal functional has its own relaxations, and any other method is a single point on those of r²SCAN+rVV10. A barrier is its top over the starting state, so it leaves out the larger climb from any lower structure on the way. Barriers have no measured values. The nearest checks against measurements follow, for r²SCAN+rVV10. The steepest slope of a uniform reversal's energy against its polarisation, on the route where it's least, against the coercive fields along c of (111) HfO2 films with Ce, Y or Zr: 7.7 times as large on 5 values (mark 50%). This missed our marks. Films switch by nuclei and moving walls."], "members": [{"member": "Si", "r²SCAN+rVV10": 122.1, "r²SCAN": 134.5, "PBEsol": 120.8, "LDA": 117.0, "HSE06": 152.8}, {"member": "Ge", "r²SCAN+rVV10": 123.2, "r²SCAN": 135.6, "PBEsol": 124.3, "LDA": 120.9, "HSE06": 155.4}, {"member": "Ce", "r²SCAN+rVV10": 129.4, "r²SCAN": 139.3, "PBEsol": 133.1, "LDA": 133.6, "HSE06": 157.3}, {"member": "Ti", "r²SCAN+rVV10": 121.2, "r²SCAN": 130.9, "PBEsol": 123.6, "LDA": 123.0, "HSE06": 147.8}], "agreement": {"margin": 2.0, "all methods": {"on_each_member's_sign": {"agree": 4, "disagree": 0}, "on_each_pair's_order": {"agree": 2, "disagree": 2, "too_close_to_tell": 2}}, "r²SCAN against r²SCAN+rVV10": {"on_each_member's_sign": {"agree": 4, "disagree": 0}, "on_each_pair's_order": {"agree": 3, "disagree": 0, "too_close_to_tell": 3}, "mean_difference": 11.1, "mean_absolute_difference_as_percent_of_the_mean_size": 9.0, "mean_absolute_difference_in_changes_between_members_as_percent_of_their_mean_size": 41.2}, "PBEsol against r²SCAN+rVV10": {"on_each_member's_sign": {"agree": 4, "disagree": 0}, "on_each_pair's_order": {"agree": 3, "disagree": 0, "too_close_to_tell": 3}, "mean_difference": 1.47, "mean_absolute_difference_as_percent_of_the_mean_size": 1.7, "mean_absolute_difference_in_changes_between_members_as_percent_of_their_mean_size": 63.4}, "LDA against r²SCAN+rVV10": {"on_each_member's_sign": {"agree": 4, "disagree": 0}, "on_each_pair's_order": {"agree": 3, "disagree": 0, "too_close_to_tell": 3}, "mean_difference": -0.35, "mean_absolute_difference_as_percent_of_the_mean_size": 2.7, "mean_absolute_difference_in_changes_between_members_as_percent_of_their_mean_size": 124.5}, "HSE06 against r²SCAN+rVV10": {"on_each_member's_sign": {"agree": 4, "disagree": 0}, "on_each_pair's_order": {"agree": 2, "disagree": 0, "too_close_to_tell": 4}, "mean_difference": 29.4, "mean_absolute_difference_as_percent_of_the_mean_size": 23.7, "mean_absolute_difference_in_changes_between_members_as_percent_of_their_mean_size": 76.3}}}, {"quantity": "the barrier on the lowest free path found, in meV per formula unit", "methods_and_checks": ["DFT, from structures that the learned potential PET-MAD proposed. Each semilocal functional has its own relaxations, and any other method is a single point on those of r²SCAN+rVV10. A barrier is its top over the starting state, so it leaves out the larger climb from any lower structure on the way. On a free path the rows of atoms needn't reverse in step, so its barrier depends on the cell's size. The main method is r²SCAN+rVV10. The other methods have only the saddle that is highest in the main one. Barriers have no measured values. The nearest checks against measurements follow, for r²SCAN+rVV10. The steepest slope of a uniform reversal's energy against its polarisation, on the route where it's least, against the coercive fields along c of (111) HfO2 films with Ce, Y or Zr: 7.7 times as large on 5 values (mark 50%). This missed our marks. Films switch by nuclei and moving walls."], "members": [{"member": "Si", "note": "Its rows are in step at its top. Not every route had a reversed state to search towards.", "r²SCAN+rVV10": 35.9, "r²SCAN": 36.0, "PBEsol": 31.2, "LDA": 30.1, "HSE06": 35.1}, {"member": "Ge", "note": "Its rows are in step at its top.", "r²SCAN+rVV10": 25.8, "r²SCAN": 25.4, "PBEsol": 23.9, "LDA": 23.8, "HSE06": 25.2}, {"member": "Ce", "r²SCAN+rVV10": 27.4, "r²SCAN": 26.3, "PBEsol": 26.3, "LDA": 25.7, "HSE06": 25.2}, {"member": "Ti", "r²SCAN+rVV10": 14.2, "r²SCAN": 13.5, "PBEsol": 14.1, "LDA": 11.1, "HSE06": 13.3}], "agreement": {"margin": 2.0, "all methods": {"on_each_member's_sign": {"agree": 4, "disagree": 0}, "on_each_pair's_order": {"agree": 5, "disagree": 0, "too_close_to_tell": 1}}, "r²SCAN against r²SCAN+rVV10": {"on_each_member's_sign": {"agree": 4, "disagree": 0}, "on_each_pair's_order": {"agree": 5, "disagree": 0, "too_close_to_tell": 1}, "mean_difference": -0.525, "mean_absolute_difference_as_percent_of_the_mean_size": 2.2, "mean_absolute_difference_in_changes_between_members_as_percent_of_their_mean_size": 5.8}, "PBEsol against r²SCAN+rVV10": {"on_each_member's_sign": {"agree": 4, "disagree": 0}, "on_each_pair's_order": {"agree": 5, "disagree": 0, "too_close_to_tell": 1}, "mean_difference": -1.95, "mean_absolute_difference_as_percent_of_the_mean_size": 7.6, "mean_absolute_difference_in_changes_between_members_as_percent_of_their_mean_size": 21.9}, "LDA against r²SCAN+rVV10": {"on_each_member's_sign": {"agree": 4, "disagree": 0}, "on_each_pair's_order": {"agree": 5, "disagree": 0, "too_close_to_tell": 1}, "mean_difference": -3.15, "mean_absolute_difference_as_percent_of_the_mean_size": 12.2, "mean_absolute_difference_in_changes_between_members_as_percent_of_their_mean_size": 20.1}, "HSE06 against r²SCAN+rVV10": {"on_each_member's_sign": {"agree": 4, "disagree": 0}, "on_each_pair's_order": {"agree": 5, "disagree": 0, "too_close_to_tell": 1}, "mean_difference": -1.12, "mean_absolute_difference_as_percent_of_the_mean_size": 4.4, "mean_absolute_difference_in_changes_between_members_as_percent_of_their_mean_size": 7.3}}}, {"quantity": "the polarisation that reverses by the tetragonal structure, in μC/cm²", "methods_and_checks": ["DFT, from structures that the learned potential PET-MAD proposed. Each semilocal functional has its own relaxations, and any other method is a single point on those of r²SCAN+rVV10. The nearest checks against measurements follow, for r²SCAN+rVV10. The polarisation by the tetragonal route, against spontaneous ones inferred from Y-doped HfO2 films: 12% off on 3 values (mark 20%). This met our marks. That polarisation, against √3 times the remanent one of (111) HfO2 films with Ce, Y or Zr: 2.1 times as large on 5 values (mark 20%); the changes are 46% off; 2 of 2 go the right way. This missed our marks. A remanent value counts only the part of a film that is polar and switches."], "members": [{"member": "Si", "r²SCAN+rVV10": 41.3, "r²SCAN": 40.1, "PBEsol": 43.0, "LDA": 43.5}, {"member": "Ge", "r²SCAN+rVV10": 43.3, "r²SCAN": 41.8, "PBEsol": 45.0, "LDA": 45.2}, {"member": "Ce", "r²SCAN+rVV10": 44.1, "r²SCAN": 42.8, "PBEsol": 45.0, "LDA": 44.5}, {"member": "Ti", "r²SCAN+rVV10": 47.3, "r²SCAN": 45.2, "PBEsol": 48.1, "LDA": 49.4}], "agreement": {"margin": 0.3, "all methods": {"on_each_member's_sign": {"agree": 4, "disagree": 0}, "on_each_pair's_order": {"agree": 5, "disagree": 1}}, "r²SCAN against r²SCAN+rVV10": {"on_each_member's_sign": {"agree": 4, "disagree": 0}, "on_each_pair's_order": {"agree": 6, "disagree": 0}, "mean_difference": -1.52, "mean_absolute_difference_as_percent_of_the_mean_size": 3.5, "mean_absolute_difference_in_changes_between_members_as_percent_of_their_mean_size": 15.4}, "PBEsol against r²SCAN+rVV10": {"on_each_member's_sign": {"agree": 4, "disagree": 0}, "on_each_pair's_order": {"agree": 5, "disagree": 0, "too_close_to_tell": 1}, "mean_difference": 1.28, "mean_absolute_difference_as_percent_of_the_mean_size": 2.9, "mean_absolute_difference_in_changes_between_members_as_percent_of_their_mean_size": 18.6}, "LDA against r²SCAN+rVV10": {"on_each_member's_sign": {"agree": 4, "disagree": 0}, "on_each_pair's_order": {"agree": 5, "disagree": 1}, "mean_difference": 1.65, "mean_absolute_difference_as_percent_of_the_mean_size": 3.8, "mean_absolute_difference_in_changes_between_members_as_percent_of_their_mean_size": 29.8}}}, {"quantity": "the polarisation that reverses across the cation planes, in μC/cm²", "methods_and_checks": ["DFT, from structures that the learned potential PET-MAD proposed. Each semilocal functional has its own relaxations, and any other method is a single point on those of r²SCAN+rVV10. The nearest checks against measurements follow, for r²SCAN+rVV10. The polarisation by the tetragonal route, against spontaneous ones inferred from Y-doped HfO2 films: 12% off on 3 values (mark 20%). This met our marks. That polarisation, against √3 times the remanent one of (111) HfO2 films with Ce, Y or Zr: 2.1 times as large on 5 values (mark 20%); the changes are 46% off; 2 of 2 go the right way. This missed our marks. A remanent value counts only the part of a film that is polar and switches."], "members": [{"member": "Si", "r²SCAN+rVV10": 71.8, "r²SCAN": 72.4, "PBEsol": 71.1, "LDA": 72.1}, {"member": "Ge", "r²SCAN+rVV10": 70.3, "r²SCAN": 71.3, "PBEsol": 69.7, "LDA": 70.4}, {"member": "Ce", "r²SCAN+rVV10": 68.1, "r²SCAN": 69.4, "PBEsol": 68.2, "LDA": 68.6}, {"member": "Ti", "r²SCAN+rVV10": 67.1, "r²SCAN": 68.5, "PBEsol": 67.0, "LDA": 67.2}], "agreement": {"margin": 0.3, "all methods": {"on_each_member's_sign": {"agree": 4, "disagree": 0}, "on_each_pair's_order": {"agree": 6, "disagree": 0}}, "r²SCAN against r²SCAN+rVV10": {"on_each_member's_sign": {"agree": 4, "disagree": 0}, "on_each_pair's_order": {"agree": 6, "disagree": 0}, "mean_difference": 1.08, "mean_absolute_difference_as_percent_of_the_mean_size": 1.6, "mean_absolute_difference_in_changes_between_members_as_percent_of_their_mean_size": 16.6}, "PBEsol against r²SCAN+rVV10": {"on_each_member's_sign": {"agree": 4, "disagree": 0}, "on_each_pair's_order": {"agree": 6, "disagree": 0}, "mean_difference": -0.325, "mean_absolute_difference_as_percent_of_the_mean_size": 0.5, "mean_absolute_difference_in_changes_between_members_as_percent_of_their_mean_size": 17.8}, "LDA against r²SCAN+rVV10": {"on_each_member's_sign": {"agree": 4, "disagree": 0}, "on_each_pair's_order": {"agree": 6, "disagree": 0}, "mean_difference": 0.25, "mean_absolute_difference_as_percent_of_the_mean_size": 0.4, "mean_absolute_difference_in_changes_between_members_as_percent_of_their_mean_size": 8.6}}}]}